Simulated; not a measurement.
{"material": "amorphous SiO₂/largely crystalline HfO₂ with an oxide layer of 75% Ca and 25% Mg", "family": "dipole layers between amorphous silica and largely crystalline hafnia", "design": {"dopant": "Ca", "codopant": "Mg", "share": 25}, "added_cations_1e14_per_cm2": {"Ca": 5.44, "Mg": 1.81}, "method": "Learned potentials made this structure. NEP89 quenched the two films, and PET-MAD relaxed them, and then, with every mass set to 25 u, melted the middle of the stack at 5000 K, held it at 3200 K for 4.5 ps, cooled it to 1400 K in 9 ps and then to 100 K, and relaxed it. r²SCAN at 500 eV (PAW, Γ point, dipole correction) then relaxed it for up to 12 steps, towards 0.12 eV/Å. Atoms tagged 0 stayed where the potentials put them, and those tagged 2 moved as one body. The undoped stacks' and crystalline oxides' values were calculated beforehand in the DFT code, with the same PAW files. A threshold shift is the vacuum step of a blank, which is the same stack with a layer of HfO₂, less this stack's.", "check_against_measurements": "This method missed its check: for six elements, differences between mean shifts were 0.32 V off, where 0.25 was allowed and predicting no change gives 0.44. That supports a large change's direction, and not its size. The other quantities are unchecked. No measured shift was compared for Ca.", "limits": "There is no silicon channel, gate metal or fixed charge, and the layer was put at the interface by hand. The potentials have no explicit long-range electrostatics. PET-MAD's energies favour large dipoles more than r²SCAN's do, so it probably exaggerates differences between layers. The slab's free faces can set its gap. The melt's height is fixed by an assumed volume for each oxide, which the added thickness mostly repeats.", "note": "This is one small glass. Its step scatters from glass to glass by 0.6 to 1.2 V, depending on the layer, so only the mean of many is a prediction. A state's shares are as the DFT code divides it among the atoms, and another division would give other shares.", "zero_of_the_shifts": "The blank only adds HfO₂ to HfO₂, which should shift nothing, yet its vacuum step lies 0.26 ± 0.05 V from that of the stack with no layer, for an unknown cause. So the zero of these shifts is unsure by about that much, and those from the blank were mostly more negative than the measured ones.", "threshold_shift_of_all_cells_V": {"mean": -0.756, "standard_error": 0.079, "cells": 127, "mean_from_the_stack_with_no_layer": -0.495}, "r2SCAN": {"vacuum_step_hafnia_less_silica_eV": -1.626, "slab_gap_eV": 3.727, "highest_filled_state_shares": {"Si": 0.04, "O": 0.94, "Hf": 0.0, "Mg": 0.0, "Ca": 0.02}, "lowest_empty_state_shares": {"Si": 0.0, "O": 0.38, "Hf": 0.62, "Mg": 0.0, "Ca": 0.0}, "threshold_shift_V": -0.776, "largest_force_left_eV_per_angstrom": 0.087, "dopants": {"Ca": {"effective_coordination_number": 4.92, "oxygen_bond_angstrom": 2.341, "share_of_its_oxygens_on_Si": 0.76, "share_of_its_oxygens_on_Hf": 0.36}, "Mg": {"effective_coordination_number": 4.31, "oxygen_bond_angstrom": 2.101, "share_of_its_oxygens_on_Si": 1.0, "share_of_its_oxygens_on_Hf": 0.12}}, "Si_O_Si_bridges": 38, "oxygens_on_one_Si": 20, "O_O_bonds": 0}, "structure_from_the_learned_potentials": {"cell_angstrom": [10.5, 10.5, 28.0], "elements": "Si O O O O O Si Si Si O O Si O O O O Si O Si O O Si Si O O O Si O O Si O O Si Si O Si O Si O O Si Si Si O O O O O Si O O O O O O O O O Si O O O Si O Si O Si O O O Si O Hf Hf Hf O O O O O O O O O O O O Hf Hf Hf O O Hf Hf Hf O Hf Hf O Hf Hf O O O O O Hf O O O Hf Hf O Hf O O O Hf O Hf O O O O O O O O Hf O O O O O O Hf Hf Hf O Hf O O O O Mg O O O Ca O Ca Ca O O Mg Ca Ca Ca O O", "tags": "1110001011101001010110000001010001111000110010010101001010110110100101012222112221122111111211222121212111221111211122122111122222122121222111221111111111111111", "positions_angstrom": [[10.129, 9.306, 10.764], [9.3, 5.392, 9.557], [6.507, 1.366, 10.046], [1.648, 9.165, 5.395], [3.771, 7.743, 5.017], [7.476, 1.032, 5.658], [3.558, 1.039, 11.048], [8.667, 5.42, 8.071], [7.811, 5.538, 14.555], [3.87, 0.628, 12.622], [6.276, 4.086, 10.508], [5.131, 8.196, 5.804], [0.951, 1.489, 17.364], [7.151, 5.95, 7.951], [3.136, 3.356, 6.96], [8.673, 8.614, 10.792], [9.757, 3.975, 6.049], [6.495, 5.467, 15.486], [4.71, 3.02, 6.932], [4.236, 2.558, 10.91], [1.726, 4.416, 9.117], [0.182, 9.459, 6.011], [2.316, 7.725, 5.714], [6.136, 0.165, 7.68], [9.752, 8.157, 5.674], [8.655, 4.036, 7.238], [6.038, 0.501, 6.121], [1.377, 0.898, 13.82], [9.465, 2.635, 5.244], [2.059, 5.977, 13.56], [4.958, 1.707, 5.994], [1.26, 6.576, 5.294], [10.224, 6.617, 5.859], [2.824, 0.143, 13.768], [3.442, 0.146, 15.29], [5.621, 2.743, 10.018], [9.499, 10.124, 16.015], [5.891, 5.716, 6.962], [1.317, 1.88, 8.262], [0.708, 3.971, 6.766], [5.821, 0.084, 9.276], [6.786, 8.289, 13.718], [0.189, 0.71, 8.421], [9.818, 6.382, 7.43], [8.118, 9.097, 14.238], [0.458, 9.828, 7.587], [9.933, 0.17, 5.295], [6.432, 9.168, 9.666], [9.016, 1.282, 6.012], [2.004, 1.205, 10.936], [6.062, 6.858, 5.788], [10.199, 0.144, 9.831], [9.345, 1.273, 7.632], [4.539, 5.926, 7.854], [3.47, 7.401, 9.682], [2.402, 7.455, 7.324], [1.629, 4.433, 13.648], [9.585, 5.311, 5.121], [10.492, 0.993, 12.907], [0.802, 6.984, 13.276], [4.741, 8.423, 7.375], [6.45, 8.899, 12.268], [8.364, 0.055, 14.916], [5.104, 2.772, 8.477], [7.077, 8.327, 10.865], [5.697, 9.625, 5.298], [1.774, 3.389, 7.831], [0.682, 8.107, 10.422], [5.662, 4.224, 6.363], [8.22, 4.337, 13.593], [3.788, 7.325, 8.13], [4.284, 0.128, 9.88], [4.424, 4.435, 22.543], [7.925, 9.687, 22.561], [6.174, 1.77, 21.446], [7.924, 0.655, 21.169], [2.681, 7.198, 19.262], [7.558, 10.343, 18.244], [6.176, 8.393, 22.93], [4.426, 3.182, 20.958], [7.928, 8.436, 20.976], [0.532, 4.359, 16.974], [2.671, 9.016, 13.537], [6.172, 5.582, 22.976], [6.171, 0.336, 22.982], [4.361, 2.06, 17.216], [6.192, 2.291, 19.177], [9.55, 0.728, 17.689], [4.246, 8.5, 18.853], [6.184, 6.256, 17.248], [4.442, 7.442, 17.079], [4.424, 0.654, 21.161], [9.614, 5.814, 17.573], [0.926, 3.25, 18.695], [4.424, 9.689, 22.558], [0.924, 0.656, 21.162], [0.924, 4.436, 22.548], [8.07, 3.343, 18.922], [4.427, 8.434, 20.974], [3.617, 8.44, 15.367], [7.923, 4.434, 22.546], [2.526, 4.387, 18.853], [2.674, 0.339, 22.979], [9.963, 9.642, 18.8], [6.161, 7.569, 19.211], [7.636, 5.032, 18.026], [2.676, 7.024, 21.455], [9.671, 3.143, 22.922], [9.189, 1.073, 13.96], [2.243, 9.074, 16.867], [4.24, 3.307, 18.844], [1.083, 8.404, 18.711], [9.677, 8.395, 22.932], [8.1, 8.521, 18.867], [9.668, 1.963, 19.349], [7.988, 7.444, 17.227], [7.925, 5.91, 21.163], [9.674, 1.773, 21.45], [9.167, 5.801, 15.475], [9.676, 7.026, 21.456], [2.676, 5.583, 22.976], [2.611, 9.803, 19.138], [9.684, 7.179, 19.316], [0.575, 7.163, 17.154], [2.689, 1.903, 19.248], [2.676, 3.143, 22.914], [0.92, 3.182, 20.964], [9.676, 0.338, 22.983], [2.674, 1.772, 21.444], [7.924, 3.183, 20.961], [4.835, 10.114, 17.771], [9.674, 5.583, 22.976], [0.926, 5.907, 21.162], [8.115, 2.201, 17.258], [0.925, 8.433, 20.974], [6.225, 1.06, 17.291], [0.924, 9.69, 22.557], [6.175, 7.025, 21.454], [6.173, 3.141, 22.915], [2.856, 0.545, 17.494], [4.91, 4.893, 17.9], [5.515, 8.355, 14.689], [4.426, 5.908, 21.158], [2.674, 8.395, 22.928], [2.061, 7.918, 11.848], [2.795, 6.605, 14.947], [7.481, 6.811, 13.55], [3.031, 6.195, 12.246], [8.022, 5.074, 11.424], [6.963, 0.6, 15.494], [4.71, 5.841, 10.699], [10.206, 7.921, 14.997], [6.714, 6.786, 10.79], [10.405, 2.458, 12.292], [0.645, 6.298, 9.252], [10.22, 3.653, 14.473], [2.576, 5.786, 17.136], [1.707, 3.37, 11.395], [10.388, 9.994, 12.237], [9.798, 4.457, 19.136]]}, "structure_after_r2SCAN": {"cell_angstrom": [10.5, 10.5, 28.0], "elements": "Si O O O O O Si Si Si O O Si O O O O Si O Si O O Si Si O O O Si O O Si O O Si Si O Si O Si O O Si Si Si O O O O O Si O O O O O O O O O Si O O O Si O Si O Si O O O Si O Hf Hf Hf O O O O O O O O O O O O Hf Hf Hf O O Hf Hf Hf O Hf Hf O Hf Hf O O O O O Hf O O O Hf Hf O Hf O O O Hf O Hf O O O O O O O O Hf O O O O O O Hf Hf Hf O Hf O O O O Mg O O O Ca O Ca Ca O O Mg Ca Ca Ca O O", "tags": "1110001011101001010110000001010001111000110010010101001010110110100101012222112221122111111211222121212111221111211122122111122222122121222111221111111111111111", "positions_angstrom": [[10.441, 9.115, 10.647], [9.357, 5.293, 9.514], [6.716, 1.317, 9.947], [1.648, 9.165, 5.395], [3.771, 7.743, 5.017], [7.476, 1.032, 5.658], [3.868, 0.779, 11.093], [8.667, 5.42, 8.071], [8.292, 5.059, 14.348], [4.296, 0.376, 12.625], [6.418, 3.973, 10.44], [5.131, 8.196, 5.804], [1.524, 0.84, 17.203], [7.151, 5.95, 7.951], [3.136, 3.356, 6.96], [9.002, 8.405, 10.759], [9.757, 3.975, 6.049], [6.988, 4.946, 15.282], [4.71, 3.02, 6.932], [4.441, 2.336, 10.914], [1.779, 4.384, 9.121], [0.182, 9.459, 6.011], [2.316, 7.725, 5.714], [6.136, 0.165, 7.68], [9.752, 8.157, 5.674], [8.655, 4.036, 7.238], [6.038, 0.501, 6.121], [1.848, 0.45, 13.805], [9.465, 2.635, 5.244], [2.475, 5.632, 13.318], [4.958, 1.707, 5.994], [1.26, 6.576, 5.294], [10.224, 6.617, 5.859], [3.298, -0.289, 13.712], [3.935, -0.376, 15.219], [5.756, 2.634, 9.961], [10.036, 9.568, 15.782], [5.891, 5.716, 6.962], [1.317, 1.88, 8.262], [0.708, 3.971, 6.766], [6.072, -0.028, 9.269], [7.271, 7.855, 13.566], [0.189, 0.71, 8.421], [9.818, 6.382, 7.43], [8.656, 8.608, 14.007], [0.458, 9.828, 7.587], [9.933, 0.17, 5.295], [6.857, 9.125, 9.589], [9.016, 1.282, 6.012], [2.311, 0.861, 10.967], [6.062, 6.858, 5.788], [10.332, 0.055, 9.843], [9.345, 1.273, 7.632], [4.539, 5.926, 7.854], [3.602, 7.414, 9.701], [2.402, 7.455, 7.324], [2.029, 4.099, 13.45], [9.585, 5.311, 5.121], [11.036, 0.623, 12.803], [1.236, 6.661, 13.069], [4.741, 8.423, 7.375], [6.811, 8.614, 12.219], [8.901, -0.442, 14.704], [5.104, 2.772, 8.477], [7.406, 8.17, 10.76], [5.697, 9.625, 5.298], [1.774, 3.389, 7.831], [0.937, 7.912, 10.206], [5.662, 4.224, 6.363], [8.668, 3.888, 13.35], [3.788, 7.325, 8.13], [4.591, -0.122, 9.939], [5.014, 3.737, 22.336], [8.514, 8.99, 22.355], [6.764, 1.073, 21.24], [8.514, -0.042, 20.962], [3.26, 6.517, 19.056], [8.135, 9.685, 18.04], [6.766, 7.695, 22.724], [5.015, 2.484, 20.752], [8.518, 7.739, 20.769], [1.032, 3.693, 16.736], [3.221, 8.606, 13.367], [6.762, 4.885, 22.769], [6.761, -0.361, 22.776], [4.939, 1.43, 17.051], [6.781, 1.622, 18.984], [10.127, 0.081, 17.494], [4.811, 7.835, 18.65], [6.75, 5.648, 17.086], [4.979, 6.797, 16.868], [5.014, -0.043, 20.954], [10.174, 5.171, 17.368], [1.485, 2.598, 18.475], [5.014, 8.992, 22.351], [1.514, -0.042, 20.955], [1.514, 3.739, 22.342], [8.646, 2.696, 18.715], [5.017, 7.737, 20.768], [4.144, 7.922, 15.189], [8.513, 3.737, 22.34], [3.094, 3.713, 18.55], [3.264, -0.359, 22.772], [10.543, 8.967, 18.561], [6.742, 6.903, 19.005], [8.22, 4.373, 17.781], [3.266, 6.327, 21.249], [10.261, 2.445, 22.715], [9.689, 0.654, 13.828], [2.79, 8.449, 16.727], [4.824, 2.668, 18.65], [1.669, 7.732, 18.512], [10.267, 7.698, 22.725], [8.692, 7.875, 18.674], [10.238, 1.303, 19.156], [8.569, 6.825, 17.033], [8.515, 5.213, 20.956], [10.264, 1.076, 21.244], [9.665, 5.269, 15.257], [10.266, 6.328, 21.25], [3.266, 4.886, 22.77], [3.198, 9.133, 18.986], [10.263, 6.506, 19.114], [1.154, 6.502, 16.946], [3.277, 1.25, 19.078], [3.266, 2.446, 22.707], [1.51, 2.485, 20.758], [10.265, -0.359, 22.776], [3.264, 1.074, 21.238], [8.514, 2.486, 20.755], [5.402, 9.457, 17.578], [10.264, 4.886, 22.77], [1.516, 5.21, 20.956], [8.705, 1.552, 17.067], [1.515, 7.736, 20.768], [6.787, 0.411, 17.115], [1.514, 8.992, 22.351], [6.765, 6.328, 21.248], [6.763, 2.443, 22.709], [3.425, -0.077, 17.36], [5.521, 4.263, 17.76], [6.062, 7.857, 14.606], [5.016, 5.21, 20.951], [3.264, 7.698, 22.722], [2.469, 7.635, 11.538], [3.283, 6.159, 14.698], [7.927, 6.353, 13.346], [3.393, 5.841, 11.985], [8.195, 4.873, 11.36], [7.484, 0.04, 15.296], [4.988, 5.749, 10.444], [10.685, 7.415, 14.858], [6.986, 6.655, 10.61], [10.902, 2.11, 12.267], [0.664, 6.153, 9.221], [10.671, 3.207, 14.31], [3.15, 5.142, 16.846], [2.075, 3.136, 11.276], [10.904, 9.644, 12.119], [10.375, 3.806, 18.938]]}, "run_times": ["melt and quench of 2 cells with the learned potential PET-MAD, 64 runs (160 atoms): 1,933 to 5,438 s each on 4 vCPUs (AMD EPYC, Intel Xeon).", "r²SCAN relaxation, 127 runs (160 atoms): 93 to 488 s each on 16 vCPUs (AMD EPYC, Intel Xeon).", "HSE06 single point, 4 runs (160 atoms): 426 to 916 s each on 16 vCPUs (AMD EPYC, Intel Xeon)."]}